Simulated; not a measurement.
{"formula": "CuIrS2", "space_group": "P1", "property": "Bader charges", "method": {"name": "r²SCAN, with Bader's analysis of the density", "program": "our DFT code", "known_error": "In our tests on over 100 crystals, our DFT code's and VASP's mean charges of an element differed by 0.01 e in the median, and by about 0.3 e at most, in perchlorates, where our DFT code's match a calculation with all the electrons."}, "notes": ["Sites are numbered by element in the order of the structure's list, and are given only where an element's atoms differ by 0.05 e or more.", "A Bader charge is not an oxidation state: in a salt it's usually smaller, and in an alloy it also counts how the atoms share the space.", "Our own script averages the atoms' charges, and gives any maximum of the density on a bond between two like atoms of a non-metal or metalloid to those atoms.", "The values leave out spin–orbit coupling.", "The remaining notes are on the crystal's structure and ground state.", "r²SCAN puts Cu's and Ag's filled d levels too high, so such a compound's gap is typically 0.6 to 1.1 eV too narrow, and can close."], "structure": {"cell": {"a": 3.582, "b": 6.252, "c": 6.351, "alpha": 78.03, "beta": 74.27, "gamma": 89.84}, "sites": [["Cu", "1a", 0, 0, 0], ["Cu", "1a", 0.429, 0.3734, 0.9923], ["Ir", "1a", 0.2049, 0.3995, 0.4388], ["Ir", "1a", 0.6983, 0.8948, 0.4549], ["S", "1a", 0.1105, 0.0285, 0.6414], ["S", "1a", 0.3069, 0.7762, 0.2411], ["S", "1a", 0.6106, 0.5185, 0.6344], ["S", "1a", 0.8103, 0.2604, 0.2337]], "relaxed_in": "r²SCAN", "starting_structure": "a calculated one from the Alexandria database"}, "values": {"mean_charges_e": {"Cu": 0.52, "Ir": 0.56, "S": -0.54}, "charges_of_unlike_sites_e": {"S1": -0.48, "S2": -0.59, "S3": -0.45, "S4": -0.65}, "mean_basin_volumes_Å3": {"Cu": 14.4, "Ir": 15.6, "S": 18.5}}, "ground_state": {"method": "r²SCAN", "program": "our DFT code", "energy_above_hull_meV_per_atom": 88, "magnetic_order": "none"}, "run_times": {"this_property": ["Our DFT code, r²SCAN single point with Bader charges (8 atoms, 320 k-points): 20 s on 16 vCPUs (Intel Xeon)."]}}